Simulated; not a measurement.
{"formula": "Ba2Ir3SbO12", "space_group": "C2", "property": "Mössbauer parameters", "of": {"nucleus": "121Sb"}, "method": {"name": "r²SCAN", "program": "dft", "known_error": "In our tests its isomer shifts missed 16 measured ones by 0.5 mm/s on average, and its quadrupole couplings missed 83 measured ones of various elements, three of them Sb's, by 10% in the median."}, "notes": ["The parameters are for atoms at rest. Velocities are for the γ ray of 37.13 keV. The coupling is eQVzz, for the ground level's tabulated quadrupole moment Q of −543 mb (Stone, IAEA, INDC(NDS)-0833, 2021).", "The hyperfine field rests on the calculated magnetic order, leaves out its orbital and dipolar parts, and isn't given as a value. At Sb in Pd₂MnSb it was 15% too large (Phys. Rev. C 13, OSTI 7362589).", "The isomer shift is against InSb, from the density at the nucleus by a straight line that is fitted to the measured shifts of 16 sites. In our tests that line put InSb itself at +0.47 mm/s, and not at zero. How well it ranks similar crystals hasn't been tested.", "Spin–orbit coupling is left out, which can move the gradients at and beside Ir and Sb. In our tests it moved some heavy elements' by next to nothing, and Bi's in Bi₂Se₃ by over half.", "The gradients are those of the magnetic state, whose order, uneven filling of the orbitals or slight distortion can give a site a gradient or an asymmetry that the structure's symmetry forbids.", "The remaining notes are on the crystal's structure and ground state.", "A non-collinear magnetic order, of which none was calculated, may be lower.", "The ground state's band edges weren't searched for again with spin–orbit coupling, so its gap with that may be too wide. The ground state's two gaps alone don't show whether spin–orbit coupling has inverted the bands.", "With spin–orbit coupling a gap in r²SCAN is usually too narrow, unless the bands are inverted, so it needn't be nearer the real one than the gap without.", "The magnetic orders were compared without spin–orbit coupling, which is strong on Ir, and can change which is lowest.", "r²SCAN can choose the wrong magnetic order, or give one to a crystal that really has none."], "caution": "The crystal's structure or ground state is in some doubt; see the notes after the results.", "structure": {"cell": {"a": 12.219, "b": 7.078, "c": 7.194, "beta": 125.01}, "sites": [["Ba", "4c", 0.1151, 0, 0.3612], ["Ir", "2a", 0, 0.4411, 0], ["Ir", "4c", 0.2482, 0.6871, 0.9985], ["Sb", "2b", 0, 0.4426, 0.5], ["O", "4c", 0.0837, 0.4238, 0.3291], ["O", "4c", 0.1171, 0.6477, 0.0585], ["O", "4c", 0.1181, 0.229, 0.0616], ["O", "4c", 0.1224, 0.2279, 0.6736], ["O", "4c", 0.1312, 0.6448, 0.6685], ["O", "4c", 0.1746, 0.9381, 0.9226]], "relaxed_in": "r²SCAN", "starting_structure": "a calculated one from the Alexandria database"}, "values": {"sites": {"Sb": {"isomer_shift_mm_per_s": 7.51, "quadrupole_coupling_mm_per_s": -1.79, "Vzz_1e21_V_per_m2": 4.08, "asymmetry": 0.18, "Vzz_axis": "along c", "contact_hyperfine_field_T": null}}}, "ground_state": {"method": "r²SCAN", "program": "dft", "energy_above_hull_meV_per_atom": 72, "magnetic_order": "antiferromagnetic"}, "notes_on_the_results": {"notes": ["At Sb the calculation gives a contact hyperfine field of zero.", "By Löwdin's projections, Sb's valence shell holds 1.00 s and 1.77 p electrons, of which the p orbital along the axis of Vzz holds 0.59 electrons, and the two across it 0.59 each on average. These counts move charge from anions to cations, so they compare only between sites with like neighbours, and to about 0.03 electron. In our tests an imbalance of under 0.2 electron followed the gradient poorly. In a few test crystals an s electron was worth about −19 mm/s of shift, and a p electron +1.", "The remaining notes are on the crystal's structure and ground state.", "The crystal's relaxation began in space group R-3m with 18 atoms in the primitive cell, and didn't keep that symmetry.", "Without a U, the gap in r²SCAN of a compound with moments on an open d shell can be several times too narrow.", "By the formula's charges, its Ir has four 5d electrons, and in an octahedron spin–orbit coupling usually leaves such an ion with no moment (J = 0). So the real crystal may well have no moments on Ir, and no order of them. In our tests K₂OsBr₆ and Ba₂YIrO₆ kept their moments even with the coupling, though both are really non-magnetic (Warzanowski et al., doi:10.1103/PhysRevB.108.125120, 2023; and Hammerath et al., arXiv:1707.06027, 2017)."]}, "run_times": {"this_property": ["r²SCAN single point with electric field gradients (36 atoms, 81 k-points, spin-polarised): 63 s on 16 vCPUs (Intel Xeon).", "r²SCAN single point (36 atoms, 81 k-points, spin-polarised): 1.7 min on 16 vCPUs (Intel Xeon).", "Together these used 44 vCPU-minutes."]}}